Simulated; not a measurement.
{"material": "Nb(110) on Si₂N₂O(010) (sinoite structure)", "family": "metal films on ceramics with which they would react", "design": {"metal": "Nb(110)", "substrate": "Si2N2O(010)"}, "interface": "Nb(110) on Si₂N₂O(010) (sinoite structure)", "metal_structure": "bcc", "model": "A clean film on a clean face, at 0 K. It is strained to a common cell with at least six of its atoms to a layer, and never to a smaller one or a multiple of that, even where the two lattices match, so it usually meets the face at many different sites. The work of adhesion is the work to part them, or twice the metal's surface energy if that is less. The contact angle follows from it by the Young–Dupré equation.", "method": "r²SCAN+rVV10 with PAW at 450 eV, in the DFT code. The learned potential PET-MAD searched for the face's reconstruction and the film's placing, and DFT relaxed the lowest that it found, with the ceramic's lower half held and the film's outer layers rigid. There is no dipole correction. Each material's crystal and surface energy, and an insulator's band edges, were calculated once beforehand, and aren't among this design's timed runs.", "check_against_measurements": {"summary": "This method failed its check. On 45 pairs that would react, changes in the work of adhesion were 1.3 J/m² from those of liquid drops, mostly read at second hand, where 0.45 was allowed and predicting none gives 0.94. Under half of the large changes had the right sign. The drops' works were divided by 0.78, for temperature. A real drop lies on the products of its reaction, while this film lies on the unreacted crystal. The angle was not scored, and the height and any barrier are unchecked.", "properties": {}}, "work_of_adhesion_J_per_m2": 2.81, "work_to_part_J_per_m2": 2.81, "work_to_part_before_sides_relax_J_per_m2": 4.41, "work_to_part_by_PET_MAD_J_per_m2": 2.35, "given_back_as_sides_relax_J_per_m2": {"film": 0.17, "ceramic": 1.43}, "contact_angle_degrees": 82, "metal_surface_energy_J_per_m2": 2.48, "ceramic_surface_energy_mean_of_both_faces_J_per_m2": 2.42, "first_layer_above_highest_ceramic_atom_angstrom": 1.75, "first_layer_to_nearest_ceramic_atom": {"Nb–N": {"least_angstrom": 2.04, "mean_angstrom": 2.62, "film_atoms": 11, "film_atoms_near_the_least": 6, "near_means_within_angstrom": 0.35}, "Nb–Si": {"least_angstrom": 2.53, "mean_angstrom": 2.85, "film_atoms": 11, "film_atoms_near_the_least": 7, "near_means_within_angstrom": 0.35}, "Nb–O": {"least_angstrom": 2.45, "mean_angstrom": 3.34, "film_atoms": 11, "film_atoms_near_the_least": 1, "near_means_within_angstrom": 0.35}}, "in_the_top_angstrom_of_a_cell_of_the_bare_face": "2 N, 2 O and 2 Si", "area_angstrom2": 85.9, "film_principal_strains": [0.0521, -0.0333], "angle_as_laid_between_film_shortest_in_plane_bond_and_face_shortest_repeat_degrees": 17.0, "k_mesh": [3, 3, 1], "electron_barrier_with_HSE06_edges_eV": 3.6, "ceramic_HSE06_gap_on_its_mesh_eV": 6.68, "barrier_range_over_the_middle_atoms_eV": 0.39, "barrier_definition": "The bulk's HSE06 conduction edge, lined up on the electrostatic potential at the slab's middle atoms, less the slab's r²SCAN+rVV10 Fermi level. The range is the span of those atoms' line-ups. That span is between single sites of a thin, relaxed slab, and isn't the mean's error. In 173 test designs the innermost atoms alone moved the mean by at most about 0.25 eV.", "bulk_HSE06_and_r2SCAN_edges_seconds_on_16_CPUs": 11, "crystals": ["Si₂N₂O is indexed in Cmc21, with a = 8.867 Å, b = 5.481 Å, c = 4.845 Å, as DFT relaxed it. It started from the Crystallography Open Database's entry 2000185, which PET-MAD relaxed first."], "structure_relaxed_by_PET_MAD": {"cell_angstrom": [[-8.867, 0.0, 0.0], [0.0, -9.69, 0.0], [0.0, 0.0, 26.84]], "elements": ["N", "N", "N", "N", "Si", "Si", "Si", "Si", "O", "O", "O", "O", "Si", "Si", "Si", "Si", "N", "N", "N", "N", "N", "N", "N", "N", "Si", "Si", "Si", "Si", "O", "O", "O", "O", "Si", "Si", "Si", "Si", "N", "N", "N", "N", "N", "N", "N", "N", "Si", "Si", "Si", "Si", "O", "O", "O", "O", "Si", "Si", "Si", "Si", "N", "N", "N", "N", "Nb", "Nb", "Nb", "Nb", "Nb", "Nb", "Nb", "Nb", "Nb", "Nb", "Nb", "Nb", "Nb", "Nb", "Nb", "Nb", "Nb", "Nb", "Nb", "Nb", "Nb", "Nb", "Nb", "Nb", "Nb", "Nb", "Nb", "Nb", "Nb", "Nb", "Nb", "Nb", "Nb", "Nb", "Nb", "Nb", "Nb", "Nb", "Nb", "Nb", "Nb", "Nb", "Nb", "Nb"], "positions_angstrom": [[-6.323, -0.723, 5.5], [-6.323, -5.568, 5.5], [-2.544, -0.723, 5.5], [-2.544, -5.568, 5.5], [-5.902, -2.215, 5.893], [-5.902, -7.06, 5.893], [-2.966, -2.215, 5.892], [-2.966, -7.06, 5.892], [-4.434, -2.824, 5.568], [-4.434, -7.669, 5.568], [-0.0, -0.122, 6.425], [-0.0, -4.967, 6.425], [-7.265, -4.863, 6.689], [-7.265, -0.018, 6.689], [-1.602, -4.863, 6.689], [-1.602, -0.018, 6.689], [-6.849, -3.183, 6.904], [-6.849, -8.028, 6.904], [-2.018, -3.183, 6.904], [-2.018, -8.028, 6.904], [-1.917, -0.745, 8.267], [-1.917, -5.59, 8.267], [-6.95, -0.745, 8.267], [-6.95, -5.59, 8.267], [-1.562, -2.421, 8.415], [-1.562, -7.266, 8.415], [-7.304, -2.42, 8.415], [-7.304, -7.265, 8.415], [0.0, -2.687, 8.77], [0.0, -7.532, 8.77], [-4.422, -0.23, 9.127], [-4.438, -5.124, 9.164], [-2.864, -4.872, 9.5], [-2.85, -9.704, 9.491], [-6.006, -4.835, 9.484], [-5.993, -9.673, 9.479], [-2.529, -3.184, 9.66], [-2.471, -8.04, 9.676], [-6.31, -3.148, 9.606], [-6.348, -7.993, 9.658], [-6.304, -0.698, 11.015], [-6.375, -5.576, 11.022], [-2.492, -0.777, 11.008], [-2.529, -5.666, 11.008], [-6.07, -2.389, 11.137], [-5.995, -7.247, 11.176], [-2.916, -2.431, 11.172], [-2.819, -7.354, 11.216], [-4.503, -2.634, 11.605], [-4.421, -7.585, 11.566], [0.07, 0.072, 11.401], [-0.103, -5.166, 12.039], [-7.356, -4.821, 12.244], [-7.327, -9.616, 12.2], [-1.738, -4.913, 12.336], [-1.382, -9.753, 12.154], [-7.1, -3.124, 12.25], [-6.85, -7.916, 12.522], [-2.158, -3.245, 12.477], [-1.935, -8.072, 12.572], [-11.688, -16.415, 14.289], [-14.346, -18.269, 14.231], [-12.476, -13.778, 14.208], [-14.914, -15.608, 14.394], [-17.464, -17.381, 14.072], [-11.178, -19.116, 14.49], [-13.52, -11.135, 14.363], [-15.756, -12.903, 14.288], [-9.168, -14.776, 14.513], [-16.881, -10.327, 14.573], [-10.282, -12.05, 14.286], [-10.204, -16.892, 16.608], [-12.678, -18.669, 16.697], [-10.995, -14.27, 16.624], [-13.392, -16.03, 16.634], [-15.852, -17.812, 16.572], [-9.458, -9.853, 16.728], [-11.856, -11.646, 16.65], [-14.166, -13.399, 16.657], [-16.562, -15.181, 16.669], [-15.024, -10.754, 16.665], [-17.468, -12.548, 16.704], [-11.81, -16.481, 19.01], [-14.229, -18.242, 19.01], [-12.617, -13.838, 19.01], [-15.035, -15.6, 19.01], [-17.453, -17.362, 19.01], [-11.004, -19.123, 19.01], [-13.423, -11.195, 19.01], [-15.841, -12.957, 19.01], [-9.392, -14.719, 19.01], [-16.647, -10.314, 19.01], [-10.198, -12.076, 19.01], [-10.198, -16.921, 21.34], [-12.617, -18.683, 21.34], [-11.004, -14.278, 21.34], [-13.423, -16.04, 21.34], [-15.841, -17.802, 21.34], [-9.392, -9.874, 21.34], [-11.81, -11.636, 21.34], [-14.229, -13.398, 21.34], [-16.647, -15.159, 21.34], [-15.035, -10.755, 21.34], [-17.453, -12.517, 21.34]]}, "structure_relaxed_by_DFT": {"cell_angstrom": [[-8.867, 0.0, 0.0], [0.0, -9.69, 0.0], [0.0, 0.0, 26.84]], "elements": ["N", "N", "N", "N", "Si", "Si", "Si", "Si", "O", "O", "O", "O", "Si", "Si", "Si", "Si", "N", "N", "N", "N", "N", "N", "N", "N", "Si", "Si", "Si", "Si", "O", "O", "O", "O", "Si", "Si", "Si", "Si", "N", "N", "N", "N", "N", "N", "N", "N", "Si", "Si", "Si", "Si", "O", "O", "O", "O", "Si", "Si", "Si", "Si", "N", "N", "N", "N", "Nb", "Nb", "Nb", "Nb", "Nb", "Nb", "Nb", "Nb", "Nb", "Nb", "Nb", "Nb", "Nb", "Nb", "Nb", "Nb", "Nb", "Nb", "Nb", "Nb", "Nb", "Nb", "Nb", "Nb", "Nb", "Nb", "Nb", "Nb", "Nb", "Nb", "Nb", "Nb", "Nb", "Nb", "Nb", "Nb", "Nb", "Nb", "Nb", "Nb", "Nb", "Nb", "Nb", "Nb"], "positions_angstrom": [[-6.323, -0.723, 5.5], [-6.323, -5.568, 5.5], [-2.544, -0.723, 5.5], [-2.544, -5.568, 5.5], [-5.902, -2.215, 5.893], [-5.902, -7.06, 5.893], [-2.966, -2.215, 5.892], [-2.966, -7.06, 5.892], [-4.434, -2.824, 5.568], [-4.434, -7.669, 5.568], [-0.0, -0.122, 6.425], [-0.0, -4.967, 6.425], [-7.265, -4.863, 6.689], [-7.265, -0.018, 6.689], [-1.602, -4.863, 6.689], [-1.602, -0.018, 6.689], [-6.849, -3.183, 6.904], [-6.849, -8.028, 6.904], [-2.018, -3.183, 6.904], [-2.018, -8.028, 6.904], [-1.917, -0.745, 8.267], [-1.917, -5.59, 8.267], [-6.95, -0.745, 8.267], [-6.95, -5.59, 8.267], [-1.562, -2.421, 8.415], [-1.562, -7.266, 8.415], [-7.304, -2.42, 8.415], [-7.304, -7.265, 8.415], [0.0, -2.687, 8.77], [0.0, -7.532, 8.77], [-4.423, -0.242, 9.133], [-4.444, -5.11, 9.154], [-2.868, -4.87, 9.496], [-2.849, -9.712, 9.495], [-6.013, -4.829, 9.488], [-5.996, -9.673, 9.484], [-2.517, -3.187, 9.665], [-2.469, -8.048, 9.665], [-6.331, -3.144, 9.618], [-6.358, -7.994, 9.659], [-6.328, -0.687, 11.014], [-6.41, -5.579, 11.001], [-2.455, -0.789, 10.995], [-2.518, -5.68, 10.978], [-6.075, -2.368, 11.144], [-5.992, -7.235, 11.176], [-2.907, -2.43, 11.184], [-2.822, -7.352, 11.202], [-4.502, -2.598, 11.564], [-4.419, -7.586, 11.503], [0.074, 0.226, 11.309], [-0.129, -5.068, 12.04], [-7.364, -4.82, 12.254], [-7.359, -9.571, 12.18], [-1.788, -4.938, 12.34], [-1.336, -9.73, 12.118], [-7.072, -3.117, 12.286], [-6.795, -7.893, 12.561], [-2.214, -3.271, 12.515], [-1.977, -8.081, 12.575], [-11.768, -16.405, 14.263], [-14.29, -18.313, 14.242], [-12.526, -13.791, 14.243], [-14.945, -15.662, 14.338], [-17.453, -17.382, 14.097], [-11.172, -19.106, 14.43], [-13.464, -11.141, 14.349], [-15.679, -12.951, 14.307], [-9.184, -14.815, 14.482], [-16.817, -10.347, 14.542], [-10.269, -11.996, 14.284], [-10.194, -16.909, 16.556], [-12.66, -18.678, 16.645], [-10.973, -14.298, 16.596], [-13.391, -16.038, 16.596], [-15.841, -17.826, 16.542], [-9.444, -9.858, 16.657], [-11.801, -11.653, 16.606], [-14.127, -13.403, 16.621], [-16.554, -15.191, 16.618], [-15.004, -10.769, 16.616], [-17.447, -12.542, 16.618], [-11.783, -16.49, 18.918], [-14.201, -18.251, 18.918], [-12.589, -13.847, 18.918], [-15.007, -15.609, 18.918], [-17.425, -17.37, 18.918], [-10.977, -19.132, 18.918], [-13.395, -11.204, 18.918], [-15.813, -12.966, 18.918], [-9.364, -14.728, 18.918], [-16.619, -10.323, 18.918], [-10.171, -12.085, 18.918], [-10.171, -16.93, 21.249], [-12.589, -18.692, 21.249], [-10.977, -14.287, 21.249], [-13.395, -16.049, 21.249], [-15.813, -17.811, 21.249], [-9.364, -9.883, 21.249], [-11.783, -11.644, 21.249], [-14.201, -13.406, 21.249], [-16.619, -15.168, 21.249], [-15.007, -10.764, 21.249], [-17.425, -12.525, 21.249]]}, "notes_on_the_results": {"warnings": ["By PET-MAD's energies of known phases, these two would react, by 0.41 eV an atom. This is their contact before any new phase has grown."]}, "run_times": ["search of a film's placings with PET-MAD (104 atoms): 76 s on 16 vCPUs (AMD EPYC).", "r²SCAN+rVV10 relaxation of a slab, 5 runs (44 to 104 atoms): 40 to 439 s each on 16 vCPUs (AMD EPYC, Intel Xeon).", "r²SCAN+rVV10 levels of a slab (104 atoms): 96 s on 16 vCPUs (AMD EPYC)."]}